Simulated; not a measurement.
{"formula": "Y3Ni13B2", "space_group": "P6/mmm", "property": "a calculation that gave no result", "of": {"calculation": "the Boltzmann equation for a magnet"}, "method": {"name": "An attempt at harmonic phonons and their coupling to each spin's electrons by linear response in PBEsol, without spin–orbit coupling, and then at the Boltzmann equation", "program": "dft"}, "caution": "The crystal's structure or ground state is in some doubt; see the notes after the results.", "structure": {"cell": {"a": 4.911, "c": 10.795}, "sites": [["Y", "1a", 0, 0, 0], ["Y", "2e", 0, 0, 0.3272], ["Ni", "3g", 0.5, 0, 0.5], ["Ni", "4h", "1/3", "2/3", 0.3198], ["Ni", "6i", 0.5, 0, 0.1338], ["B", "2c", "1/3", "2/3", 0]], "relaxed_in": "r²SCAN", "starting_structure": "a calculated one from the Materials Project"}, "ground_state": {"method": "r²SCAN", "program": "dft", "energy_above_hull_meV_per_atom": 2, "magnetic_order": "antiferromagnetic", "kind_of_order_is_decided_in_this_method": false}, "notes_on_the_results": {"notes": ["It was stopped before it finished.", "The remaining notes are on the crystal's structure and ground state.", "The magnetic order is undecided, since the lowest states are too close to rank with confidence. DFT often gives a metal weak moments that the real one lacks, so this one's may not be real."]}, "run_times": {"this_calculation": ["PBEsol single point (36 atoms, 50 k-points, spin-polarised): 68 s on 4 vCPUs (Intel Xeon).", "PBEsol single point (36 atoms, 300 k-points, spin-polarised): 70 s on 16 vCPUs (Intel Xeon).", "PBEsol relaxation (36 atoms, 128 k-points, spin-polarised, 8 steps): 43 s on 16 vCPUs (AMD EPYC).", "PBEsol DFPT electron–phonon coupling with its ground state and Boltzmann resistivity, unfinished (36 atoms, 72 k-points, 9-point q-mesh, spin-polarised): 20 h on 60 vCPUs (Intel Xeon).", "Together these used 1201 vCPU-hours."]}}